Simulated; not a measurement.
{"formula": "RbNpCl6", "space_group": "P-31c", "property": "band gap", "method": {"name": "HSE06, without phonons or spin–orbit coupling", "program": "dft", "known_error": "We have no test on such magnets, and in our tests on four magnetic dioxides of actinides HSE06 missed the measured gap by 0.3 eV on average."}, "notes": ["HSE06's band edges were sought on its k-mesh, at points where the ground state's bands lie at or near their edges, and where its own levels pointed to a narrower gap. So a place that symmetry doesn't fix is usually taken from those bands, and is only rough.", "Spin–orbit coupling, which is left out, splits a partly filled f shell, and may change this gap markedly.", "Coordinates of k are in the reciprocal axes of the conventional cell.", "The remaining notes are on the crystal's structure and ground state.", "A partly filled 5f shell has several states in r²SCAN, and a calculation can end in one that is up to 0.1 eV per atom above the lowest, with another gap and another ranking of the magnetic orders.", "The ground state's moments on neptunium are the spins alone, without the orbital moments that spin–orbit coupling brings. The real moments on neptunium, and their order, may be quite different, or they may vanish.", "r²SCAN puts the filled 5f levels of neptunium too high and the empty ones too low, so the real gap may be much wider than r²SCAN's, as it was by 1.5 to 2 eV in our tests of three dioxides.", "r²SCAN+rVV10 can choose the wrong magnetic order, or give one to a crystal that really has none."], "caution": "The crystal's structure or ground state is in some doubt; see the notes after the results.", "structure": {"cell": {"a": 6.836, "c": 12.707}, "sites": [["Rb", "2c", "1/3", "2/3", 0.25], ["Np", "2b", 0, 0, 0], ["Cl", "12i", 0.0793, 0.3317, 0.6149]], "relaxed_in": "r²SCAN+rVV10", "starting_structure": "a calculated one from the Alexandria database"}, "values": {"band_gap_eV": 2.7, "gap_type": "indirect, but nearly direct", "valence_top_at": "near k = (0.33, 0, 0)", "conduction_bottom_at": "L", "least_direct_gap_eV": 2.73, "least_direct_gap_at": "M", "band_gap_with_spin_orbit_eV": null}, "ground_state": {"method": "r²SCAN+rVV10", "program": "dft", "energy_above_hull_meV_per_atom": 26, "band_gap_eV": 1.08, "band_gap_with_spin_orbit_eV": 0.8, "magnetic_order": "antiferromagnetic", "kind_of_order_is_decided_in_this_method": false}, "notes_on_the_results": {"notes": ["HSE06 with spin–orbit coupling isn't set up here for magnets. The change that the coupling makes in r²SCAN+rVV10 would leave a gap of 2.42 eV, but what it does to this partly filled shell there needn't hold in HSE06.", "The remaining notes are on the crystal's structure and ground state.", "The magnetic order is undecided, since the lowest states are too close to rank with confidence.", "The gap depends on the order: in r²SCAN+rVV10 and on the same k-points, another state, with a net moment of 2.0 μB per formula unit, has a gap that is 0.06 eV narrower.", "A run with spin–orbit coupling can settle in several states, so it was started both afresh and from the saved density of a run without the coupling. The start from the density gives the values with the coupling, since it ended 184 meV per Np atom below the fresh start, which had a gap of 0.17 eV. These starts can't rule out a still lower state. Each run that read the density was on the DFT code, and its time includes a repeat of the run that saved it."]}, "run_times": {"this_property": ["HSE06 single point with band energies (16 atoms, 18 k-points, bands at 3 k-points, spin-polarised): 5.6 min on 16 vCPUs (Intel Xeon).", "HSE06 single point with band energies (16 atoms, 18 k-points, bands at 3 k-points, spin-polarised): 8.0 min on 32 vCPUs (Intel Xeon).", "PBEsol+U single point, 2 runs (16 atoms, 12 k-points, spin-polarised): 25 to 34 s each on 4 vCPUs (Intel Xeon).", "PBEsol+U search for the lowest filling of the orbitals (16 atoms, 12 k-points, spin-polarised, light settings): 5.6 min on 4 vCPUs (Intel Xeon).", "Together these used 6.2 vCPU-hours."]}}